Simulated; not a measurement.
{"formula": "YZrGa", "space_group": "P4/nmm", "property": "magnetic ground state among collinear orders", "method": {"name": "r²SCAN", "program": "dft", "known_error": "On metals with no moment on V to Ni or in an f shell in our tests, it told rightly whether a magnet has a net moment or is an antiferromagnet in 4 of 7, gave moments to 7 of 18 that have no magnetic order, and made weak magnets' moments several times too large. Its competing phases and elements may have used any of our builds. Put on one zero, their energies agreed within 0.13 meV per atom in nine of ten, but about one magnetic run in fifty ended in another state."}, "notes": ["The moments are spins alone, and a site's is that within a sphere whose radius is about 0.4 of its atom's shortest bond.", "The polarisation is averaged over about 0.1 eV."], "caution": "Some of these results are doubtful; see the notes after them.", "structure": {"origin_choice": 2, "cell": {"a": 4.247, "c": 7.915}, "sites": [["Y", "2c", 0.25, 0.25, 0.3483], ["Zr", "2a", 0.75, 0.25, 0], ["Ga", "2c", 0.25, 0.25, 0.7422]], "relaxed_in": "r²SCAN", "starting_structure": "a calculated one from the Alexandria database"}, "values": {"magnetic_order": "ferromagnetic", "kind_of_order_is_decided_in_this_method": false, "net_moment_μB_per_formula_unit": 0.13, "magnetisation_T": 0.021, "site_moments_μB": {"Zr": 0.09}, "spin_polarisation_at_fermi_level_percent": 20, "list_of_orders": [{"order": "parallel spins", "energy_meV_per_magnetic_atom": 0}, {"order": "no moments", "energy_meV_per_magnetic_atom": 3.7}]}, "ground_state": {"method": "r²SCAN", "program": "dft", "energy_above_hull_meV_per_atom": 24}, "notes_on_the_results": {"notes": ["By their coarse meshes of k-points, the list's energies can be several meV off.", "Another structure of this formula, one from Alexandria in space group I4/mmm, lies 8 meV per atom below the crystal.", "The magnetic order is undecided, since the lowest states are too close to rank with confidence. The values are for one of them. DFT often gives a metal weak moments that the real one lacks, so this one's may not be real.", "No state is clearly lower than this one, of those found from seven collinear starts. The list's distances and energies, per Zr, are from rougher runs with fewer k-points, on the structure relaxed from parallel spins. With the two compared states relaxed and with the full k-points, the best other state lies 0.1 meV per Zr higher. One rougher run, whose opposed spins are slight within the atomic spheres, ended 2.3 meV per Zr above parallel spins, and isn't counted among the other states."]}}